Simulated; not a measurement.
{"formula": "Rb2TiF6", "space_group": "Fm-3m", "property": "refractive index and optical absorption", "method": {"name": "r²SCAN by independent particles, moved to HSE06's gap, without excitons, local fields, phonons or spin–orbit coupling", "program": "dft", "known_error": "In our tests on 54 crystals with direct gaps over 1.2 eV, it missed the refractive index measured below the gap by 3% on average, while Abbe numbers were about a quarter too high, and absorption near the edge was often only half the measured."}, "notes": ["The onsets share the error of HSE06's gap. We have no test on such crystals, and in our tests on other compounds of early transition metals HSE06 was usually wider than the measured gap, mostly an edge of absorption, by 0.4 to 1.0 eV.", "The remaining notes are on the crystal's structure and ground state.", "The gap of a halide in r²SCAN is typically 25 to 35% too narrow, by our tests."], "structure": {"cell": {"a": 8.574}, "sites": [["Rb", "8c", 0.25, 0.25, 0.25], ["Ti", "4a", 0, 0, 0], ["F", "24e", 0.2182, 0, 0]], "relaxed_in": "r²SCAN", "starting_structure": "a calculated one from the Materials Cloud three-dimensional crystals database, as copied in the data set Massive Atomic Diversity"}, "values": {"refractive_index_at_long_wavelengths": 1.48, "electronic_permittivity": 2.2, "refractive_index_at_589_nm": 1.5, "abbe_number": 62, "onset_of_direct_absorption_at_1_per_μm_eV": 7.4, "onset_above_band_gap_eV": 0.08, "onset_of_direct_absorption_at_10_per_μm_eV": 7.63, "direct_absorption_at_589_nm_per_μm": 0, "efficiency_of_an_ideal_solar_cell_0.5_μm_thick_by_direct_absorption_percent": 0.0}, "ground_state": {"method": "r²SCAN", "program": "dft", "energy_above_hull_meV_per_atom": 19, "magnetic_order": "none"}, "notes_on_the_results": {"notes": ["Every transition is moved up by 1.67 eV, which makes the least direct gap 7.33 eV, as in HSE06. That is also its band gap, to within 0.02 eV.", "The transition across r²SCAN's least direct gap, at X, is forbidden or nearly so: its Kane energy 2|p|²/m is under 0.01 eV. The first transition at that point whose mean Kane energy is 1 eV or more lies 0.73 eV higher.", "Up to 14 eV, the mean ε₂, smoothed by 0.1 eV, has peaks of 6.0 at 8.0 eV, 1.5 at 8.7 eV, 5.4 at 10.5 eV and 3.1 at 11.5 eV.", "The remaining notes are on the crystal's structure and ground state.", "The crystal lies 19 meV per atom above another structure of this formula, one built by analogy with a form of Rb₂HfF₆, in space group P-3m1."]}, "run_times": {"this_property": ["HSE06 single point with band energies (9 atoms, 3×3×3 k-mesh, bands at 3 k-points): 10 s on 16 vCPUs (AMD EPYC).", "r²SCAN single point with independent-particle optics, 2 runs (9 atoms, 5×5×5 k-mesh): 6 s (1 k-point for the optics, 27 empty bands) and 28 s (40 empty bands, k·p interpolation between the k-points) on 4 vCPUs (AMD EPYC).", "Together these used 4.9 vCPU-minutes."]}}